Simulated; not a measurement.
{"formula": "TbTaO4", "space_group": "P2/c", "property": "Seebeck coefficient against doping and temperature", "of": {"carriers": "holes"}, "method": {"name": "Boltzmann equation at a constant relaxation time, on HSE06's bands without spin–orbit coupling, as our own script fitted them to its levels and r²SCAN's", "program": "Our DFT code and BoltzTraP2 26.3.1", "known_error": "In our only tests with gaps over 1 eV in r²SCAN, on three oxides and TiCoSb, whose gaps reach 2.2 eV, it fell short of all 14 measured coefficients, typically by a third. Those tests were with spin–orbit coupling."}, "notes": ["BoltzTraP2 interpolated the bands from 242 k-points that symmetry leaves distinct, and misses further points near the edges by about 1 meV.", "Each mass is that of one parabolic band with as many holes and the same conductivity or Seebeck coefficient.", "The values without an axis are for grains of all orientations side by side. In so low a symmetry the axes are the conductivity's principal ones, which are found anew at each doping and temperature.", "While one sign of carrier conducts, the coefficient depends on how the relaxation time changes with energy, and not on its length. The second set of values has scattering in proportion to the density of states, which in doped crystals missed measurements by more, nearly always falling short, and sometimes had the wrong sign.", "Doping only moves the Fermi level in the static crystal's bands, which is crude at 10²¹ per cm³. Phonon drag and polarons are left out, and whether the crystal can be so doped or so heated isn't calculated.", "The remaining notes are on the crystal's structure and ground state.", "Tb is calculated as trivalent, with its 4f electrons held in the core, so their moment and levels are left out. Its PAW file is pslibrary's, regenerated with an added f projector that was set by agreement with VASP.", "Tb's filled 4f level can really lie above the anions' bands, and narrow the gap greatly.", "The gap in r²SCAN is usually too narrow, unless a real 4f level lies inside it.", "The ground state's values with spin–orbit coupling are our DFT code's without it, plus the changes that VASP finds in r²SCAN, since our DFT code can't add it with our PAW files that hold 4f electrons in the core."], "caution": "Some of these results are doubtful; see the notes after them.", "structure": {"cell": {"a": 5.13, "b": 5.462, "c": 5.323, "beta": 96.57}, "sites": [["Tb", "2e", 0, 0.2352, 0.25], ["Ta", "2f", 0.5, 0.6945, 0.25], ["O", "4g", 0.252, 0.0838, 0.6008], ["O", "4g", 0.2684, 0.4381, 0.9902]], "relaxed_in": "r²SCAN", "starting_structure": "a calculated one from the Materials Project"}, "values": {"net_doping_per_cm3": [1e+18, 1e+19, 1e+20, 1e+21], "seebeck_coefficient_microvolt_per_K": {"300 K": [597, 400, 213, 78], "600 K": [715, 517, 324, 161], "900 K": [800, 602, 406, 227]}, "seebeck_coefficient_with_scattering_by_density_of_states_microvolt_per_K": {"300 K": [529, 333, 152, 20], "600 K": [629, 431, 237, 65], "900 K": [697, 499, 302, 119]}, "seebeck_coefficient_by_axis_microvolt_per_K": {"best conducting": {"300 K": [599, 402, 214, 67], "600 K": [701, 503, 308, 136], "900 K": [773, 575, 379, 197]}, "second": {"300 K": [602, 405, 218, 93], "600 K": [733, 536, 342, 181], "900 K": [821, 623, 427, 245]}, "third": {"300 K": [584, 387, 201, 92], "600 K": [735, 538, 347, 202], "900 K": [839, 641, 445, 267]}}, "conductivity_over_relaxation_time_1e18_per_ohm_m_s": {"300 K": [0.013, 0.13, 1.3, 11], "600 K": [0.011, 0.11, 1.0, 8.7], "900 K": [0.0079, 0.079, 0.78, 7.0]}, "conductivity_over_relaxation_time_by_axis_1e18_per_ohm_m_s": {"best conducting": {"300 K": [0.024, 0.24, 2.3, 19], "600 K": [0.018, 0.18, 1.7, 14], "900 K": [0.012, 0.12, 1.2, 10]}, "second": {"300 K": [0.0095, 0.095, 0.93, 8.3], "600 K": [0.0082, 0.082, 0.81, 7.3], "900 K": [0.0067, 0.067, 0.67, 6.2]}, "third": {"300 K": [0.0072, 0.072, 0.67, 5.0], "600 K": [0.0056, 0.056, 0.55, 4.9], "900 K": [0.0049, 0.049, 0.49, 4.7]}}, "fermi_level_below_the_valence_band_top_eV": {"300 K": [-0.11, -0.05, 0.02, 0.14], "600 K": [-0.29, -0.18, -0.05, 0.1], "900 K": [-0.52, -0.34, -0.16, 0.04]}, "conductivity_mass_in_electron_masses": {"300 K": [2.1, 2.1, 2.2, 2.6], "600 K": [2.7, 2.7, 2.7, 3.2], "900 K": [3.6, 3.6, 3.6, 4.0]}, "seebeck_mass_in_electron_masses": {"300 K": [2.2, 2.2, 2.3, 2.7], "600 K": [2.8, 2.8, 2.9, 3.4], "900 K": [3.6, 3.6, 3.6, 4.0]}, "highest_power_factor_over_relaxation_time_1e10_W_per_m_K2_s": {"300 K": 7.0, "600 K": 22, "900 K": 36}, "doping_at_that_power_factor_per_cm3": {"300 K": 3e+20, "600 K": 1e+21, "900 K": 1e+21}, "seebeck_coefficient_at_that_power_factor_microvolt_per_K": {"300 K": 129, "600 K": 161, "900 K": 227}, "gap_of_these_bands_eV": 5.68}, "ground_state": {"method": "r²SCAN", "program": "our DFT code", "energy_above_hull_meV_per_atom": 0, "magnetic_order_without_4f_moments": "none"}, "notes_on_the_results": {"notes": ["The bands are r²SCAN's, corrected by a fit to HSE06's own levels at 65 k-points. Near the edges the fit misses a point that is left out of it by about 4 meV, on average.", "The bands have a gap of 5.68 eV, against a gap of 4.57 eV in r²SCAN. The 4f electrons of Tb are held in the core. That leaves out their moments, which would scatter the carriers, and their levels, which may lie in the gap and trap them.", "Within 0.3 eV of their top, the valence bands have maxima at Γ (one valley), at Γ (one valley, 0.19 eV lower), at a point near k = (0.31, 0.5, −0.25) (2 valleys, 0.22 eV lower) and at the zone-boundary point k = (0.5, 0, 0) (one valley, 0.28 eV lower). Here k is in the reciprocal axes of the conventional cell. Valleys with a barrier of under 15 meV between them count as one.", "These bands leave out spin–orbit coupling, which our DFT code can't give with the PAW files that we made to hold 4f in the core. It would change the coefficient wherever it splits or moves a band's edge. In VASP's r²SCAN, the bands have a gap of 4.51 eV with it, and a gap of 4.56 eV without.", "The highest power factor is sought among the dopings of 10¹⁷ to 10²¹ per cm³ that give the coefficient the carriers' own sign, and leave the Fermi level within 0.5 eV of the gap. At 600 and 900 K it is still rising at one of those limits."]}, "run_times": {"this_property": ["Our DFT code, r²SCAN single point with band energies, 3 runs (12 atoms, 72 k-points): from 13 s (bands at 17 k-points) to 24 s (bands at 87 k-points) on 4 vCPUs (Intel Xeon), summing to 51 s.", "Our DFT code, r²SCAN single point with band energies (12 atoms, 72 k-points, bands at 176 k-points): 6 s on 16 vCPUs (AMD EPYC).", "Gaussian-process model of a hybrid's correction to the bands, 3 runs: 2 to 3 s each on 4 vCPUs (AMD EPYC), summing to 7 s.", "Our DFT code, HSE06 single point with band energies, 2 runs (12 atoms, 40 k-points, light settings): 1.7 min (bands at 28 k-points) and 2.5 min (bands at 20 k-points) on 16 vCPUs.", "BoltzTraP2, band interpolation and Boltzmann transport (12 atoms, 11 bands, 242 irreducible k-points): 9 s on 4 vCPUs (AMD EPYC).", "BoltzTraP2, band interpolation and search for valleys (12 atoms, 11 bands, 242 irreducible k-points): 4 s on 4 vCPUs (AMD EPYC).", "Together these used 72 vCPU-minutes."]}}